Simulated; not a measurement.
{"formula": "BaSrZrSnO6", "space_group": "F-43m", "property": "elastic stiffness", "method": {"name": "r²SCAN, from the stresses under strains of about 1% with the atoms relaxed, at 0 K", "program": "dft", "known_error": "In our tests of r²SCAN on semiconductors and insulators without moments, the bulk modulus was typically 6% from the measured one (167 crystals), and the shear modulus 4%, mostly too high (57)."}, "notes": ["The constants are the independent ones, in Voigt's notation.", "The first three moduli are a polycrystal's, as Hill's means of Reuss's and Voigt's bounds, and they give the sound speeds and the Debye temperature. The hydrostatic bulk modulus is a single crystal's, in the limit of zero pressure. The minimum conductivity is Cahill's estimate of what vibrations alone would carry in the same solid fully disordered, at high temperature, and isn't the crystal's.", "An elastically stable crystal can still have unstable vibrations.", "The values leave out spin–orbit coupling.", "The remaining notes are on the crystal's structure and ground state.", "The gap in r²SCAN is typically 20 to 30% too narrow, by our tests."], "structure": {"cell": {"a": 8.27}, "sites": [["Ba", "4a", 0, 0, 0], ["Sr", "4b", 0.5, 0.5, 0.5], ["Zr", "4c", 0.25, 0.25, 0.25], ["Sn", "4d", 0.75, 0.75, 0.75], ["O", "24g", 0.5016, 0.25, 0.25]], "relaxed_in": "r²SCAN", "starting_structure": "a calculated one from the Materials Project"}, "values": {"bulk_modulus_GPa": 165, "shear_modulus_GPa": 98.6, "young_modulus_GPa": 247, "poisson_ratio": 0.25, "elastically_stable": true, "elastic_constants_GPa": {"C11": 314, "C12": 90.6, "C44": 90.8}, "density_g_per_cm3": 6.24, "hydrostatic_bulk_modulus_GPa": 165, "bulk_modulus_bounds_GPa": [165, 165], "shear_modulus_bounds_GPa": [98.1, 99.1], "universal_anisotropy_index": 0.05, "bulk_over_shear_modulus": 1.67, "young_moduli_along_x_y_z_GPa": [273, 273, 273], "linear_compressibilities_along_x_y_z_per_TPa": [2.02, 2.02, 2.02], "longitudinal_sound_speed_km_per_s": 6.89, "transverse_sound_speed_km_per_s": 3.98, "mean_sound_speed_km_per_s": 4.42, "debye_temperature_K": 544, "minimum_lattice_thermal_conductivity_W_per_m_K": 1.4}, "ground_state": {"method": "r²SCAN", "program": "dft", "energy_above_hull_meV_per_atom": 20, "magnetic_order": "none"}, "run_times": {"this_property": ["r²SCAN relaxation in a fixed cell for the elastic constants, 2 runs (10 atoms, 5×5×5 k-mesh, 7 steps): 19 to 31 s each on 4 vCPUs (Intel Xeon 6975P-C)."]}}